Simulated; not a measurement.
{"formula": "Ba4RhAg", "space_group": "C2/c", "property": "relaxed structure and formation energy", "method": {"name": "r²SCAN", "program": "dft", "known_error": "On alloys and other crystals with few anions or none in our tests, it missed measured formation enthalpies by 0.05 eV per atom and volumes by 1.5% on average. Its competing phases and elements may have used any of our builds. Put on one zero, their energies agreed within 0.13 meV per atom in nine of ten, but about one magnetic run in fifty ended in another state."}, "notes": ["The hull is built from a list of measured and predicted phases of these elements, in the same method. Most of those were relaxed by a learned potential and then loosely by DFT, which in a few left the potential's cell as it was.", "In our tests the cohesive energies of 22 transition metals missed by 0.4 eV per atom on average, and a compound carries its elements' errors in proportion.", "The states at the Fermi level are averaged over about 0.1 eV.", "A label such as Ba1 counts that element's sites, in the structure's order.", "The formation energy is relative to bcc Ba, fcc Rh and fcc Ag.", "Our list of phases has no other structure of this formula, so none was compared."], "structure": {"cell": {"a": 17.157, "b": 7.906, "c": 7.97, "beta": 113.26}, "sites": [["Ba", "8f", 0.1234, 0.0448, 0.0536], ["Ba", "8f", 0.1383, 0.4562, 0.6556], ["Rh", "4c", 0.25, 0.25, 0], ["Ag", "4e", 0, 0.2619, 0.25]], "relaxed_in": "r²SCAN", "before_relaxation": {"source": "a calculated one from the Alexandria database", "space_group": "C2/c", "cell": {"a": 17.271, "b": 7.985, "c": 8.068, "beta": 112.5}, "sites": [["Ba", "8f", 0.1189, 0.0446, 0.0428], ["Ba", "8f", 0.1414, 0.4574, 0.6485], ["Rh", "4c", 0.25, 0.25, 0], ["Ag", "4e", 0, 0.2674, 0.25]]}}, "values": {"formation_energy_eV_per_atom": -0.189, "energy_above_hull_meV_per_atom": 49, "cohesive_energy_eV_per_atom": 2.93, "band_gap_eV": 0.0, "states_at_fermi_level_per_eV_per_atom": 0.3, "unenhanced_sommerfeld_coefficient_mJ_per_K2_per_mol_of_atoms": 0.71, "density_g_per_cm3": 5.08, "volume_Å3_per_atom": 41.38, "magnetic_order": "none", "dimensions_of_bonding": 3, "is_polar": false, "nearest_neighbours_Å": {"Ba–Rh": 2.87, "Ba–Ag": 3.49}, "neighbours": {"Ba1": "1 Rh at 2.87 Å, 2 Ag at 3.49 and 3.53 Å and 6 Ba at 3.82 to 4.05 Å", "Ba2": "2 Rh at 3.12 and 3.53 Å, 2 Ag at 3.52 and 3.55 Å and 5 Ba at 3.82 to 4.04 Å", "Rh": "6 Ba (2 at 2.87, 2 at 3.12 and 2 at 3.53 Å)", "Ag": "8 Ba at 3.49 to 3.55 Å"}, "lowest_mixture_of_other_formulas": [{"formula": "Ba3Rh", "space_group": "C2/m", "share_of_atoms": 0.667, "formation_energy_eV_per_atom": -0.224, "structure_is_by_analogy": true}, {"formula": "BaAg", "space_group": "Pnma", "share_of_atoms": 0.333, "formation_energy_eV_per_atom": -0.267, "structure_is_from": "the Materials Project"}], "energy_above_that_mixture_meV_per_atom": 49}, "notes_on_the_results": {"notes": ["DFT reaches this structure both by itself and after a learned potential has taken the relaxation's first steps. No distortion of lower symmetry was looked for, except any that an order of spins or orbitals brings, so the crystal may be unstable against one.", "No lower state came from starting with parallel spins."]}, "run_times": {"relaxation_and_ground_state": ["The learned potential PET-MAD, first guess at the structure, which DFT may not use (12 atoms): 14 s on 4 vCPUs (AMD EPYC).", "r²SCAN single point, 3 runs (12 atoms): from 21 s (75 k-points, light settings) to 57 s (3×3×3 k-mesh, spin-polarised) on 4 vCPUs (Intel Xeon), summing to 2.2 min.", "r²SCAN single point, 2 runs (12 atoms, 75 k-points, spin-polarised, light settings): 25 to 34 s each on 16 vCPUs (Intel Xeon).", "r²SCAN relaxation, 3 runs (12 atoms): from 11 s (32 k-points, 4 steps) to 28 s (75 k-points, 7 steps) on 16 vCPUs (Intel Xeon), summing to 63 s.", "r²SCAN single point with band energies (12 atoms, 96 k-points, bands at 141 k-points): 50 s on 16 vCPUs (Intel Xeon).", "Together these used 56 vCPU-minutes."]}}